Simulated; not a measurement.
{"formula": "CsScUSe5", "space_group": "Cmcm", "property": "a calculation that gave no result", "of": {"calculation": "the dielectric response"}, "method": {"name": "the dielectric response, for the crystal as relaxed in r²SCAN+rVV10", "program": "dft"}, "notes": ["Perturbation theory here doesn't take r²SCAN+rVV10 with spin. So this calculation moves atoms for the vibrations and the Born charges, and takes the electronic permittivity from HSE06, or failing that from PBEsol. It also repeats the whole in PBEsol, for comparison.", "The remaining notes are on the crystal's structure and ground state.", "A partly filled 5f shell has several states in r²SCAN, and a calculation can end in one that is up to 0.1 eV per atom above the lowest, with another gap and another ranking of the magnetic orders.", "The ground state's moments on uranium are the spins alone, without the orbital moments that spin–orbit coupling brings. The real moments on uranium, and their order, may be quite different, or they may vanish.", "r²SCAN puts the filled 5f levels of uranium too high and the empty ones too low, so the real gap may be much wider than r²SCAN's.", "r²SCAN+rVV10 can choose the wrong magnetic order, or give one to a crystal that really has none."], "structure": {"cell": {"a": 4.016, "b": 21.453, "c": 10.66}, "sites": [["Cs", "4c", 0, 0.1605, 0.25], ["Sc", "4a", 0, 0, 0], ["U", "4c", 0, 0.382, 0.25], ["Se", "4c", 0, 0.9794, 0.25], ["Se", "8f", 0, 0.2018, 0.6391], ["Se", "8f", 0, 0.4152, 0.5162]], "relaxed_in": "r²SCAN+rVV10", "starting_structure": "a calculated one from the Materials Project"}, "ground_state": {"method": "r²SCAN+rVV10", "program": "dft", "energy_above_hull_meV_per_atom": 0, "magnetic_order": "antiferromagnetic"}, "notes_on_the_results": {"notes": ["The electrons did not reach self-consistency."]}, "run_times": {"this_calculation": ["r²SCAN+rVV10 single point with Berry-phase polarisation, 21 runs (32 atoms, 80 k-points, spin-polarised): 11 to 67 min each on 16 vCPUs, summing to 13 h.", "r²SCAN+rVV10 single point with Berry-phase polarisation, with its SCF unconverged, 6 runs (32 atoms, 80 k-points, spin-polarised): 42 min to 1.9 h each on 16 vCPUs, summing to 6.2 h.", "Together these used 314 vCPU-hours."]}}